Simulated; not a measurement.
{"formula": "Ba4AgAu", "space_group": "C2/c", "property": "Bader charges", "method": {"name": "r²SCAN+rVV10, with Bader's analysis of the density", "program": "our DFT code", "known_error": "In our tests on over 100 crystals, our DFT code's and VASP's mean charges of an element differed by 0.01 e in the median, and by about 0.3 e at most, in perchlorates, where our DFT code's match a calculation with all the electrons."}, "notes": ["Sites are numbered by element in the order of the structure's list, and are given only where an element's atoms differ by 0.05 e or more.", "A Bader charge is not an oxidation state: in a salt it's usually smaller, and in an alloy it also counts how the atoms share the space.", "Our own script averages the atoms' charges, and gives any maximum of the density on a bond between two like atoms of a non-metal or metalloid to those atoms.", "Electrons between the atoms, as in an electride, count as an atom's unless the density has a maximum there.", "The values leave out spin–orbit coupling."], "values": {"mean_charges_e": {"Ba": 0.78, "Ag": -1.47, "Au": -1.66}, "charges_of_unlike_sites_e": {"Ba1": 0.54, "Ba2": 1.02}, "mean_basin_volumes_Å3": {"Ba": 48.5, "Ag": 49.7, "Au": 49.2}}, "structure": {"cell": {"a": 9.535, "b": 18.596, "c": 8.136, "beta": 125.73}, "sites": [["Ba", "8f", 0.2429, 0.1879, 0.2465], ["Ba", "8f", 0.2439, 0.0562, 0.7438], ["Ag", "4e", 0, 0.5694, 0.25], ["Au", "4e", 0, 0.0677, 0.25]], "relaxed_in": "r²SCAN+rVV10", "starting_structure": "a calculated one from the Alexandria database"}, "ground_state": {"method": "r²SCAN+rVV10", "program": "our DFT code", "energy_above_hull_meV_per_atom": 57, "magnetic_order": "none"}, "run_times": {"this_property": ["Our DFT code, r²SCAN+rVV10 single point with Bader charges (12 atoms, 160 k-points): 51 s on 16 vCPUs (Intel Xeon)."]}}